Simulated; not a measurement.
{"formula": "Ba2ScNpS6", "space_group": "P2_1/c", "property": "effective masses", "method": {"name": "r²SCAN+rVV10 without spin–orbit coupling or phonons, as the bare bands' conductivity masses, averaged over each edge's carriers at 300 K", "program": "The DFT code and BoltzTraP2 26.3.1"}, "notes": ["A carrier's mass is the harmonic mean over directions.", "The distance to the next band is the least at one k-point, among the states within 0.1 eV of the edge.", "The moments are held in their order, which a real crystal may have lost at 300 K. Another order, even of nearly the same energy, can halve or double a heavy mass.", "Values are capped at 50 mₑ. A heavier mass is only rough, and the interpolation's noise can make it far too light.", "In reality an actinide's 5f bands are much changed by spin–orbit coupling and by correlation, which are left out, so the figures for any edge that is made of them are only a rough guide.", "The remaining notes are on the crystal's structure and ground state.", "A partly filled 5f shell has several states in r²SCAN, and a calculation can end in one that is up to 0.1 eV per atom above the lowest, with another gap and another ranking of the magnetic orders.", "The ground state's moments on neptunium are the spins alone, without the orbital moments that spin–orbit coupling brings. The real moments on neptunium, and their order, may be quite different, or they may vanish.", "r²SCAN puts the filled 5f levels of neptunium too high and the empty ones too low, so the real gap may be much wider than r²SCAN's.", "With spin–orbit coupling a gap in r²SCAN+rVV10 is usually too narrow, so it needn't be nearer the real one than the gap without.", "r²SCAN+rVV10 can choose the wrong magnetic order, or give one to a crystal that really has none."], "caution": "Some of these results are doubtful; see the notes after them.", "structure": {"cell": {"a": 7.073, "b": 7.186, "c": 12.305, "beta": 124.97}, "sites": [["Ba", "4e", 0.238, 0.0479, 0.7492], ["Sc", "2a", 0, 0, 0], ["Np", "2d", 0.5, 0, 0.5], ["S", "4e", 0.1739, 0.212, 0.4652], ["S", "4e", 0.2534, 0.7092, 0.4645], ["S", "4e", 0.3162, 0.0066, 0.2479]], "relaxed_in": "r²SCAN+rVV10", "starting_structure": "a calculated one from the Alexandria database"}, "values": {"electron_mass_mₑ": 3.4, "electron_masses_by_direction_mₑ": {"at 17° from the normal to the ab plane": 1.7, "at 17° from a": 3.7, "along b": "over 50"}, "electron_density_of_states_mass_mₑ": 4.2, "effective_density_of_conduction_states_at_300_K_per_cm3": 2.1e+20, "distance_to_the_next_conduction_band_of_its_spin_eV": 0.0, "hole_mass_mₑ": 8.7, "hole_masses_by_direction_mₑ": {"normal to the bc plane": 5.3, "along c": 6.9, "along b": "over 50"}, "hole_density_of_states_mass_mₑ": 6.0, "effective_density_of_valence_states_at_300_K_per_cm3": 3.7e+20, "distance_to_the_next_valence_band_of_its_spin_eV": 0.0}, "ground_state": {"method": "r²SCAN+rVV10", "program": "dft", "energy_above_hull_meV_per_atom": 41, "magnetic_order": "antiferromagnetic"}, "notes_on_the_results": {"notes": ["Electrons: 1.68 mₑ at 17° from the normal to the ab plane, 3.70 at 17° from a and 180 along b, with a harmonic mean of 3.44. Their density-of-states mass, with all bands and valleys, is 4.19 mₑ. At the edge's own wavevector, the next band of its spin lies 0.03 eV higher. Among the states within 0.1 eV of the edge, that vertical distance falls to zero.", "Holes: 5.27 mₑ normal to the bc plane, 6.94 along c and 77 along b, with a harmonic mean of 8.65. Their density-of-states mass, with all bands and valleys, is 5.99 mₑ. At the edge's own wavevector, the next band of its spin lies 0.03 eV lower. Among the states within 0.1 eV of the edge, that vertical distance falls to zero.", "The gap of these bands, 0.70 eV, is well under HSE06's, 1.50, so their edges may be other states than the real ones, or have other shapes.", "The magnetic cell is twice as large as the crystal's primitive cell. That folds the bands, so the next band can be the same one, brought from another wavevector.", "The remaining notes are on the crystal's structure and ground state.", "The ground state's band edges weren't searched for again with spin–orbit coupling, so its gap with that may be too wide."], "on_the_method": {"known_error": "We have no test on magnets or on bands as narrow as its electrons' and holes', whose masses depend strongly on the functional, and whose real carriers often hop as small polarons."}}, "run_times": {"this_property": ["r²SCAN+rVV10 single point with band energies, 7 runs (40 atoms, 48 k-points, spin-polarised): from 4.5 min (bands at 20 k-points) to 34 min (bands at 253 k-points) on 16 vCPUs, summing to 1.8 h.", "BoltzTraP2, band interpolation and Boltzmann transport (40 atoms, 32 bands, 379 irreducible k-points): 5 s on 4 vCPUs (AMD EPYC).", "Together these used 29 vCPU-hours."]}}